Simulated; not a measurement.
{"formula": "BaRhAl2", "space_group": "Cmcm", "property": "electric field gradients and quadrupole couplings", "method": {"name": "r²SCAN", "program": "dft", "known_error": "In our tests on 74 crystals, 83 quadrupole couplings of various elements lay typically 10% from the measured ones, and within 25% four times in five, though small ones can be far off."}, "notes": ["The gradients are for atoms at rest. Vzz is the tensor's principal value of largest size. A coupling is the size of eQVzz/h, for the isotope's tabulated quadrupole moment Q (Stone, IAEA, INDC(NDS)-0833, 2021)."], "caution": "Some of these results are doubtful; see the notes after them.", "values": {"sites": {"Ba": {"Vzz_1e21_V_per_m2": -14.3, "asymmetry": 0.72, "isotope": "137Ba", "quadrupole_coupling_size_MHz": 81.5, "highest_NQR_line_MHz": 44.1}, "Rh": {"Vzz_1e21_V_per_m2": 8.98, "asymmetry": 0.06}, "Al": {"Vzz_1e21_V_per_m2": 3.61, "asymmetry": 0.07, "Vzz_axis": "at 78° to its shortest bond (to Rh)", "isotope": "27Al", "quadrupole_coupling_size_MHz": 12.8, "highest_NQR_line_MHz": 3.83}}}, "structure": {"cell": {"a": 4.28, "b": 12.215, "c": 7.319}, "sites": [["Ba", "4c", 0, 0.0409, 0.25], ["Rh", "4c", 0, 0.7844, 0.25], ["Al", "8f", 0, 0.3052, 0.0635]], "relaxed_in": "r²SCAN", "starting_structure": "a calculated one from the Alexandria database"}, "ground_state": {"method": "r²SCAN", "program": "dft", "energy_above_hull_meV_per_atom": 61, "magnetic_order": "none"}, "notes_on_the_results": {"notes": ["Among the atoms of Al, Vzz lies along 2 different directions.", "By Löwdin's projections, Al's p orbital along the axis of Vzz holds 0.66 electrons, and the two across it 0.75 each on average. These counts move charge from anions to cations, so they compare only between sites with like neighbours, and to about 0.03 electron. In our tests an imbalance of under 0.2 electron followed the gradient poorly.", "At Ba and Rh, a coarser mesh of k-points may change the gradient by up to a quarter, or by 0.04 × 10²¹ V/m² where it is small."]}, "run_times": {"this_property": ["r²SCAN single point with electric field gradients, 2 runs (8 atoms): 10 s (1,120 k-points) and 14 s (2,058 k-points) on 16 vCPUs (AMD EPYC).", "r²SCAN single point (8 atoms, 480 k-points): 14 s on 4 vCPUs (AMD EPYC).", "Together these used 7.3 vCPU-minutes."]}}